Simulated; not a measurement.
{"reaction": "[MoO₃Cl]⁻ + 2 H₂O + H⁺ + e⁻ ⇌ [MoOCl(OH)₃(H₂O)]⁻", "what": "Reduction of Mo(VI) with 1 × chloride, at a net charge of −1, to Mo(V), with a proton for each electron", "ligand": {"name": "chloride", "as_a_neutral_molecule": "HCl", "SMILES_without_its_movable_protons,_and_with_its_donors_numbered": "[Cl-:1]"}, "about": "An equilibrium in water at 25 °C and infinite dilution, of the sort that decides what wet etches, cleans and polishes dissolve and keep in solution. A complex here has one central atom, and is given in its lowest form found, with whatever number of bound waters that has. Ions and ligands are crossed to fill series, so many of these species would really precipitate, polymerise or react further, or form too slowly to be seen, and none of that is considered.", "series": ["Reduction of M(VI) with 1 × chloride, at a net charge of −1, to M(V), with a proton for each electron", "Reduction of Mo(VI) with 1 × L, at a net charge of −1, to Mo(V), with a proton for each electron", "Reduction of Mo(VI) with n × chloride, at a net charge of −1, to Mo(V), with a proton for each electron", "Reduction of Mo(VI) with 1 × chloride, at a net charge of q, to Mo(V), with a proton for each electron"], "method": {"solvent": "There are two models of the water, both inside a continuum. The fuller one gives each solute 12 explicit outer waters, beyond any that are bound to its centre. The other has no outer waters. The continuum has no hydrogen bonds, and hydrates small or highly charged ions too weakly, so without outer waters a reaction that neutralises charge is often too favourable by many powers of ten.", "structures": "The learned potential OrbMol-v2, with a cheap continuum and corrections from DFT, searched the number of bound waters, the donors, the protons' places, the shape and the conformation. The lowest forms were then relaxed in B3LYP-D4 by PySCF, in C-PCM water with SMD's radii, with def2-SVP on H to F, def2-TZVP on heavier atoms (less the main groups' f functions), and diffuse functions on N, chalcogens and halogens. They were ranked by their free energy in ωB97M-V, the main method, less 8 kJ/mol for each bound water, which is our estimate of its gain from outer waters. The lowest was given outer waters, as were any close second and any likely form with one or two more bound waters, which may last only among outer ones. The lowest of those was then taken, by that method and the potential's vibrations, or by DFT's own where those were in doubt. It's used in every method. The model with no outer waters uses the form from which that cluster was begun, which needn't be its own lowest. Except under its clusters, a species is described below as it is with no outer waters.", "outer_waters": "The learned potential searched about 250 arrangements of the outer waters on that form, and B3LYP-D4 relaxed the whole of the likeliest cluster in which the solute keeps its protons and ligands. Its vibrations are from one-sided differences of DFT's forces, less the potential's estimate of their anharmonic error. A solute X has the chemical potential of X(H₂O)₁₂, less that of (H₂O)₁₂ at a twelfth of the liquid's concentration. One minimum so stands for the liquid's many arrangements. Bound waters may come off as it relaxes, which leaves more than 12 outer ones, and those further ones are subtracted at water's own chemical potential. The solute's conformation isn't searched again among the waters, so it may keep an inner hydrogen bond that they would really open. A free ligand, or an ion with only water's ligands, usually has the mean of two or three independent searches. Any CCSD(T) value with outer waters is ωB97M-V's, plus what CCSD(T) changes in the reaction without them, in which each proton is for this counted as H₃O⁺ less H₂O. There is none if a species has another form among the waters.", "free_energies": "All methods share the terms for nuclear motion: a rigid rotor with B3LYP-D4's unscaled harmonic vibrations, from differences of its forces, with Grimme's free-rotor entropy for modes under about 100 cm⁻¹. Small imaginary wavenumbers, which waters' nearly free turns often give, count as real. The terms include the spin's multiplicity and the symmetry number, which for a complex and its clusters is that of its donors on the nearest ideal polyhedron, halved if it's chiral and its ligand isn't. A linear complex has the whole molecule's, if that is larger. Other forms, conformers and orbital degeneracy aren't counted. Solutes are at 1 mol/L, and water is the pure liquid.", "stand_ins": "So it searched again, with a closed-shell element standing in for the centre, for the forms and outer waters of [MoO₃Cl]⁻, and for the forms and outer waters of [MoOCl(OH)₃(H₂O)]⁻. DFT relaxed both results with the real element, and the second was taken if it was clearly lower or a new form.", "energies": "Final energies are single points by PySCF, in the def2-TZVPD basis with density fitting, in SMD's continuum of water at 25 °C, with SMD18's radii for Br and I and at least 2 Å for each metal. Elements past Kr have def2's scalar-relativistic core potentials, and there is no other relativity, no spin–orbit coupling and no counterpoise correction. The second continuum is C-PCM, with 1.2 times the van der Waals radii (1.32 Å for H, and at least 2.4 Å for metals) and no surface tensions. The values in a vacuum are on the same structures. There most ions with two or more negative charges don't bind their last electrons, which only the basis holds in. Open shells are unrestricted. Several fillings of the centre's open shell were tried where its levels lie close.", "water": "With outer waters, a water molecule's chemical potential is the step from (H₂O)₁₂ to (H₂O)₁₃, by the means of about 16 searches of each. Without them, it's that of one molecule in the continuum, at 55.34 mol/L.", "electrons": "The electron is at the standard hydrogen electrode, with H₂ gas at 1 bar calculated in the same method.", "properties": "Charges, spins and Wiberg's bond orders are of ωB97M-V's orbitals in SMD, in intrinsic atomic orbitals that are built on the free atoms' Hartree–Fock orbitals. The frontier levels are that calculation's too, where the lowest empty one is often a diffuse state, and the dipole is about the centre of mass.", "tests": "Of 464 species that were searched again with twice the starts, 13 came out over 14 kJ/mol lower with outer waters, which is 2.5 powers of ten in a constant, and 13 as much higher. The largest fall was 25 kJ/mol. Of 925 searches of outer waters on ions that had several, 1 ended over 25 kJ/mol above their middle one, or the lower of two. Such a stray is left out, but wouldn't be noticed in a complex with a ligand, which nearly always has only one. In 189 reactions with no outer waters, ωB97M-V/def2-QZVPPD was 2.9 kJ/mol from the main method on average (4.2% of their free energies' mean size). In 189 reactions with no outer waters, ωB97M-V by Psi4 was 0.9 kJ/mol from the main method on average (1.3% of their free energies' mean size).", "runs": "The runs below include those on rival forms, whose warnings needn't apply to the forms that are used."}, "results": [{"model": "with 12 outer waters", "equation": "[MoO₃Cl]⁻ + 2 H₂O + H⁺ + e⁻ ⇌ [MoOCl(OH)₃(H₂O)]⁻", "known_error": "Against 76 potentials that were measured, or follow from measured constants, ωB97M-V's values with 12 outer waters were 0.20 V off on average (34% of their mean size), with a mean error of +0.12. The other methods' average misses were: PBE0-D3(BJ) 0.19, r²SCAN-D4 0.31, CCSD(T) 0.08 (on 12). Between like-charged cases that differ only in the ion or the ligand, the 104 changes were off by 35% of their measured mean size, and 96% of the 83 of 0.2 V or more had the right sign. Within one oxidation state, the 46 changes were off by 14% of their measured mean size, and 100% of the 35 of 0.2 V or more had the right sign. The check of ωB97M-V, whose marks were 0.3 V, 50% and 85%, was passed. For the 6 with this case's charges, the mean error was +0.17, with a standard deviation of 0.39. For the 6 with this ligand, the mean error was +0.02, with a standard deviation of 0.19. Too few have this ion to give an error for those.", "scatter": "Independent searches of one solute's outer waters scatter by about 6 kJ/mol, which here is a standard deviation of about 0.08 in the value.", "standard potential against the hydrogen electrode, in V": {"ωB97M-V": 0.44, "PBE0-D3(BJ)": 0.09, "r²SCAN-D4": -0.07}, "agreement": "The 3 methods differ in sign, and span 0.51, or 116% of ωB97M-V's value. They share the structures and the model of the water, whose errors aren't in that spread."}, {"model": "with no outer waters", "equation": "[MoO₃Cl]⁻ + 2 H₂O + H⁺ + e⁻ ⇌ [MoOCl(OH)₃(H₂O)]⁻", "known_error": "Against 76 potentials that were measured, or follow from measured constants, ωB97M-V's values with no outer waters were 0.47 V off on average (83% of their mean size), with a mean error of +0.43. The other methods' average misses were: PBE0-D3(BJ) 0.36, r²SCAN-D4 0.27, LC-ωPBE-D3(BJ) 0.44, CCSD(T) 0.29 (on 12). Between like-charged cases that differ only in the ion or the ligand, the 104 changes were off by 29% of their measured mean size, and 99% of the 83 of 0.2 V or more had the right sign. Within one oxidation state, the 46 changes were off by 18% of their measured mean size, and 100% of the 35 of 0.2 V or more had the right sign. The check of ωB97M-V, whose marks were 0.3 V, 50% and 85%, was missed. For the 6 with this case's charges, the mean error was +0.29, with a standard deviation of 0.45. For the 6 with this ligand, the mean error was +0.51, with a standard deviation of 0.38. Too few have this ion to give an error for those.", "standard potential against the hydrogen electrode, in V": {"ωB97M-V": 0.05, "PBE0-D3(BJ)": -0.2, "r²SCAN-D4": -0.42, "LC-ωPBE-D3(BJ)": 0.09}, "agreement": "The 4 methods differ in sign, and span 0.51. They share the structures and the model of the water, whose errors aren't in that spread.", "in_another_continuum": {"ωB97M-V in C-PCM": 0.14}}], "change_per_unit_of_pH_V": -0.059, "free_energy's_parts_kJ_per_mol, with H₂ as the reductant": {"ωB97M-V energy in a vacuum": -94.9, "ωB97M-V SMD solvation": 13.7, "B3LYP-D4 nuclear motion, with spin and symmetry": 76.6, "total with no outer waters": -4.6, "ωB97M-V change to the model with outer waters": -38.2, "total with 12 outer waters": -42.7}, "species": [{"species": "[MoO₃Cl]⁻", "spin": "singlet", "coordination_number": 4, "shape": "tetrahedral", "bonds_to_the_centre": [{"donor": "Cl", "B3LYP-D4_lengths_Å": [2.33], "ωB97M-V_bond_orders": [0.66]}, {"donor": "O", "B3LYP-D4_lengths_Å": [1.728, 1.728, 1.729], "ωB97M-V_bond_orders": [1.54, 1.54, 1.54]}], "ωB97M-V_charges_e": {"Mo": 1.74, "Cl": -0.48, "O, on average": -0.75}, "ωB97M-V_levels_eV": {"highest filled": -10.672, "lowest empty": 0.562}, "ωB97M-V_dipole_D": 2.92, "ωB97M-V_SMD_solvation_energy_kJ_per_mol": -235.4, "B3LYP-D4_zero_point_energy_kJ_per_mol": 25.9, "symmetry_number": 3, "searched": {"relaxations by the learned potential": 528, "constitutions ranked by DFT": 26, "forms that DFT began to relax": 15}, "other_forms": [{"form": "[MoO₂Cl(OH)₂(H₂O)]⁻", "spin": "singlet", "shape": "octahedral", "donors": {"Cl": 1, "O": 2, "H₂O": 1, "OH": 2}, "free_energy_above_it_with_no_outer_waters_kJ_per_mol": {"ωB97M-V": 25.0, "PBE0-D3(BJ)": 34.6, "r²SCAN-D4": 21.4, "LC-ωPBE-D3(BJ)": 29.3}}, {"form": "[MoO₂Cl(OH)₂]⁻", "spin": "singlet", "shape": "trigonal bipyramidal", "donors": {"Cl": 1, "O": 2, "OH": 2}, "free_energy_above_it_with_no_outer_waters_kJ_per_mol": {"ωB97M-V": 17.5, "PBE0-D3(BJ)": 23.0, "r²SCAN-D4": 16.5, "LC-ωPBE-D3(BJ)": 19.0}}], "B3LYP-D4_harmonic_wavenumbers_cm⁻¹": "163 164 260 313 315 386 880 881 962", "B3LYP-D4_atoms_Å": "Mo 0.000 0.000 0.000; Cl -1.505 1.583 0.810; O -0.613 -0.670 -1.470; O 0.199 -1.255 1.172; O 1.523 0.760 -0.301", "forms_compared_with_outer_waters": {"about": "Each is from its own search, and as DFT left it. Their free energies are by ωB97M-V and the learned potential's vibrations, and are unsure by about 10 kJ/mol. ", "forms": [{"form": "[MoO₃Cl]⁻", "spin": "singlet", "shape": "tetrahedral", "donors": {"Cl": 1, "O": 3}, "free_energy_kJ_per_mol": 0}, {"form": "[MoO₂Cl(OH)₂(H₂O)]⁻", "spin": "singlet", "shape": "octahedral", "donors": {"Cl": 1, "O": 2, "H₂O": 1, "OH": 2}, "free_energy_kJ_per_mol": 3}]}, "its_clusters_with_outer_waters": [{"hydrogen_bonds_given_to_the_outer_waters": 0, "hydrogen_bonds_taken_from_them": 6, "ωB97M-V_charge_on_them_e": -0.28, "B3LYP-D4_bonds_to_the_centre_Å": {"Cl": [2.311], "O": [1.728, 1.73, 1.732]}, "ωB97M-V_chemical_potential_less_that_with_no_outer_waters_kJ_per_mol": 21.2}], "the_first_cluster's_B3LYP-D4_atoms_Å": "Mo 0.000 0.000 0.000; Cl 0.082 1.122 2.019; O -1.553 0.219 -0.725; O 0.266 -1.688 0.271; O 1.221 0.614 -1.064; O -0.529 -1.812 -4.240; H 0.253 -2.367 -3.999; H -1.194 -1.954 -3.527; O 3.174 -0.683 -4.158; H 3.543 -0.466 -3.274; H 2.341 -0.164 -4.187; O -3.231 0.077 3.553; H -2.281 0.231 3.665; H -3.312 -0.323 2.653; O -1.878 -3.307 1.092; H -1.075 -2.812 0.819; H -1.683 -3.619 1.988; O -1.368 2.478 -4.105; H -1.257 2.904 -4.967; H -0.631 1.822 -4.053; O 1.841 -3.108 -3.668; H 1.900 -3.259 -2.693; H 2.383 -2.302 -3.834; O -3.518 -1.062 1.060; H -3.004 -0.518 0.435; H -3.005 -1.903 1.103; O 1.996 -3.543 -0.944; H 1.376 -2.920 -0.513; H 2.890 -3.212 -0.688; O 3.864 -0.075 -1.500; H 4.424 0.697 -1.328; H 2.949 0.206 -1.269; O 4.481 -2.484 -0.346; H 4.619 -2.368 0.607; H 4.315 -1.575 -0.695; O -2.408 -2.060 -2.207; H -2.222 -1.257 -1.680; H -3.320 -1.950 -2.515; O 0.650 0.602 -3.849; H 0.168 -0.259 -3.978; H 0.824 0.648 -2.887"}, {"species": "[MoOCl(OH)₃(H₂O)]⁻", "spin": "doublet", "spins_tried": ["doublet"], "ωB97M-V_⟨S²⟩": 0.756, "coordination_number": 6, "shape": "distorted octahedral", "opposite_each_other": ["Cl and OH", "H₂O and O", "OH and OH"], "bonds_to_the_centre": [{"donor": "Cl", "B3LYP-D4_lengths_Å": [2.46], "ωB97M-V_bond_orders": [0.51]}, {"donor": "O", "B3LYP-D4_lengths_Å": [1.694], "ωB97M-V_bond_orders": [1.81]}, {"donor": "OH", "B3LYP-D4_lengths_Å": [1.959, 1.982, 1.984], "ωB97M-V_bond_orders": [0.69, 0.65, 0.65]}, {"donor": "H₂O", "B3LYP-D4_lengths_Å": [2.606], "ωB97M-V_bond_orders": [0.11]}], "ωB97M-V_charges_e": {"Mo": 1.7, "Cl": -0.61, "O": -0.61, "OH, on average": -0.51, "H₂O": 0.06}, "ωB97M-V_spin_on_the_centre": 0.98, "most_positive_proton": {"on": "O", "ωB97M-V_charge_e": 0.415, "B3LYP-D4_bond_length_Å": 0.97}, "ωB97M-V_levels_eV": {"highest filled": -8.538, "lowest empty": 0.325}, "ωB97M-V_dipole_D": 6.07, "ωB97M-V_SMD_solvation_energy_kJ_per_mol": -283.3, "B3LYP-D4_zero_point_energy_kJ_per_mol": 175.9, "symmetry_number": 1, "searched": {"relaxations by the learned potential": 264, "constitutions ranked by DFT": 11, "forms that DFT began to relax": 14}, "other_forms": [{"form": "[MoOCl(OH)₃]⁻", "spin": "doublet", "shape": "trigonal bipyramidal", "donors": {"Cl": 1, "OH": 3, "O": 1}, "free_energy_above_it_with_no_outer_waters_kJ_per_mol": {"ωB97M-V": -11.7, "PBE0-D3(BJ)": -17.2, "r²SCAN-D4": -12.5, "LC-ωPBE-D3(BJ)": -14.5}}], "B3LYP-D4_harmonic_wavenumbers_cm⁻¹": "16i 111 122 131 145 175 203 234 236 260 271 287 301 312 354 429 454 528 534 587 738 760 783 954 1579 3758 3760 3776 3778 3836", "B3LYP-D4_atoms_Å": "Mo 0.000 0.000 0.000; Cl -1.688 -0.156 1.784; O 1.338 -0.556 0.878; O 0.714 0.391 -1.782; O -0.777 -1.632 -0.813; O 0.028 1.967 0.256; O -2.144 0.844 -1.217; H 0.647 -0.360 -2.394; H -1.440 -2.079 -0.265; H -0.470 2.281 1.026; H -2.944 0.443 -0.843; H -2.228 1.789 -1.012", "forms_compared_with_outer_waters": {"about": "Each is from its own search, and as DFT left it. Their free energies are by ωB97M-V and the learned potential's vibrations, and are unsure by about 10 kJ/mol. ", "forms": [{"form": "[MoOCl(OH)₃(H₂O)]⁻", "spin": "doublet", "shape": "octahedral", "donors": {"Cl": 1, "O": 1, "OH": 3, "H₂O": 1}, "free_energy_kJ_per_mol": 0}, {"form": "[MoOCl(OH)₃]⁻", "spin": "doublet", "shape": "square pyramidal", "donors": {"Cl": 1, "OH": 3, "O": 1}, "free_energy_kJ_per_mol": 10}]}, "its_clusters_with_outer_waters": [{"hydrogen_bonds_given_to_the_outer_waters": 4, "hydrogen_bonds_taken_from_them": 7, "ωB97M-V_charge_on_them_e": -0.21, "B3LYP-D4_bonds_to_the_centre_Å": {"Cl": [2.49], "O": [1.687], "OH": [1.974, 1.983, 1.997], "H₂O": [2.478]}, "ωB97M-V_chemical_potential_less_that_with_no_outer_waters_kJ_per_mol": 1.1}], "the_first_cluster's_B3LYP-D4_atoms_Å": "Mo 0.000 0.000 0.000; Cl -1.960 -0.368 1.491; O 1.149 -0.394 1.170; O 1.112 0.411 -1.577; O -0.353 -1.767 -0.860; O -0.168 1.966 0.194; O -1.946 0.516 -1.446; H 1.348 -0.339 -2.166; H -1.134 -2.284 -0.554; H -0.802 2.291 0.869; H -2.551 -0.241 -1.473; H -1.726 0.691 -2.394; O -0.213 4.055 -1.497; H -0.202 3.276 -0.874; H -1.152 4.248 -1.636; O 6.159 -2.507 -1.637; H 5.769 -2.550 -2.523; H 5.415 -2.212 -1.053; O -3.412 -2.664 -2.907; H -4.000 -1.906 -3.041; H -2.527 -2.361 -3.226; O -1.267 0.884 -4.075; H -0.501 1.512 -3.971; H -1.898 1.307 -4.674; O -0.839 -1.822 -3.526; H -0.656 -1.764 -2.549; H -1.009 -0.895 -3.802; O 1.911 -1.558 -3.506; H 0.976 -1.729 -3.765; H 2.357 -1.232 -4.301; O 4.116 -1.695 0.006; H 3.327 -2.174 -0.346; H 3.957 -0.749 -0.218; O 2.019 -3.088 -1.157; H 1.142 -2.680 -0.946; H 2.188 -2.744 -2.057; O 0.864 2.385 -3.421; H 1.045 1.688 -2.741; H 0.480 3.110 -2.875; O 3.631 0.977 -0.681; H 4.158 1.225 -1.456; H 2.713 0.851 -1.029; O -2.067 2.769 2.161; H -2.342 1.832 2.166; H -2.809 3.237 1.747; O -2.717 -3.141 -0.278; H -3.092 -2.453 0.294; H -3.071 -2.953 -1.181"}], "run_times": ["a search by a learned potential (OrbMol-v2, with a cheap continuum), with single points by B3LYP-D4 in C-PCM water in PySCF, 2 runs (3 to 14 atoms): 18 to 107 s each on 8 vCPUs (AMD EPYC).", "relaxation of the likeliest forms by B3LYP-D4 in C-PCM water, in PySCF, 3 runs (11 to 12 atoms): 139 to 516 s each on 8 vCPUs (AMD EPYC, Intel Xeon).", "a search by a learned potential (OrbMol-v2, with a cheap continuum), with single points and forces by B3LYP-D4 in C-PCM water in PySCF, 2 runs (12 to 14 atoms): 182 to 227 s each on 8 vCPUs (AMD EPYC).", "relaxation of the likeliest forms by B3LYP-D4 in C-PCM water, in PySCF, 4 runs (3 to 8 atoms): 17 to 138 s each on 4 vCPUs (AMD EPYC).", "a search by a learned potential (OrbMol-v2, with a cheap continuum and a closed-shell stand-in for the centre), with single points and forces by B3LYP-D4 in C-PCM water in PySCF, 3 runs (12 to 14 atoms): 89 to 176 s each on 8 vCPUs (AMD EPYC, Intel Xeon).", "vibrations by B3LYP-D4 in C-PCM water, in PySCF, 6 runs (2 to 11 atoms): 5 to 408 s each on 4 vCPUs (AMD EPYC, Intel Xeon).", "def2-TZVPD single points in PySCF, in four functionals in SMD water, and in ωB97M-V also in C-PCM and a vacuum, 11 runs (2 to 12 atoms): 5 to 457 s each on 4 vCPUs (AMD EPYC).", "a search for forms with more bound waters by a learned potential (OrbMol-v2, with a cheap continuum), with single points by B3LYP-D4 in C-PCM water in PySCF (14 atoms): 44 s on 8 vCPUs (AMD EPYC).", "a search of outer waters by a learned potential (OrbMol-v2, with a cheap continuum), 4 runs (41 to 48 atoms): 334 to 843 s each on 32 vCPUs (AMD EPYC, Intel Xeon).", "relaxation with outer waters by B3LYP-D4 in C-PCM water, in PySCF, 8 runs (41 to 48 atoms): 806 to 1,672 s each on 16 vCPUs (AMD EPYC, Intel Xeon).", "a search of outer waters by a learned potential (OrbMol-v2, with a cheap continuum), with a closed-shell stand-in for the centre, 4 runs (41 to 48 atoms): 745 to 1,003 s each on 32 vCPUs (AMD EPYC, Intel Xeon).", "def2-TZVPD single points in PySCF, in three functionals in SMD water, 4 runs (41 to 48 atoms): 797 to 1,621 s each on 16 vCPUs (AMD EPYC, Intel Xeon).", "vibrations with outer waters by B3LYP-D4 in C-PCM water, in PySCF, 4 runs (41 to 48 atoms): 1,434 to 1,890 s each on 32 vCPUs (AMD EPYC, Intel Xeon).", "vibrations by B3LYP-D4 in C-PCM water, in PySCF (12 atoms): 163 s on 16 vCPUs (AMD EPYC).", "relaxation by B3LYP-D4 in C-PCM water, in PySCF (2 atoms): 17 s on 4 vCPUs (AMD EPYC)."]}